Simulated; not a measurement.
{"formula": "La2(SeO3)3", "space_group": "Pnma", "property": "point defect", "of": {"defect": "interstitial O"}, "method": {"name": "r²SCAN supercell at one k-point, searched from several starting structures in PBEsol, corrected for its size, and set against HSE06's band edges", "program": "VASP 6.6.1, with our DFT code for the band edges and the permittivity, and pydefect 0.10.1 for the correction"}, "notes": ["Charges from 0 to −2 were calculated, in a supercell of 112 atoms whose images lie 11.1 Å apart. There, at one mean-value k-point, away from Γ, VASP relaxed nine defect structures with PBEsol, and then, with r²SCAN, the best at each charge that the defect held. A relaxation stops, often at its first step in the second functional, once it is predicted to gain under 4 meV more in the first or 8 meV in the second, and that gain is counted. One that runs out of steps may have up to 50 meV left. The size correction (after Kumagai and Oba) uses a static permittivity of 11.0 to 12.3 by axis.", "Only its likeliest places were calculated, so a lower one may have been missed. Only the nearest neighbours are listed, so longer bonds may be left out. HSE06 often makes so wide a gap too narrow, by a few tenths of an eV or, in the widest, by over 2 eV, so levels may lie further from one edge or both than is given, and one just inside the true gap may be missed. The edges' error also passes into the formation energies of charged states, and of those with a shallow or localised carrier.", "The remaining notes are on the crystal's structure and ground state.", "The gap in r²SCAN is typically 20 to 30% too narrow, by our tests."], "caution": "Some of these results are doubtful; see the notes after them.", "values": {"host_band_gap_eV": 5.05, "stable_charges": [0, -2], "further_charges_may_be_stable": true, "transition_levels": [{"charges": "0/-2", "above_valence_band_eV": 2.73, "below_conduction_band_eV": 2.32}], "formation_energy_with_fermi_level_at_valence_band_top_eV": {"0": 0.99, "-2": 6.46}, "formation_energy_with_fermi_level_in_mid_gap_eV": 0.99, "growth_for_these_energies": {"favours_the_defect": "most", "chemical_potentials_from_elements_at_0_K_eV": {"O": -1.1}, "in_equilibrium_with": ["O₂ gas at 1000 K and 1 bar"]}, "opposite_growth": {"chemical_potentials_from_elements_at_0_K_eV": {"O": -1.63}, "in_equilibrium_with": ["elemental Se", "solid La₄O₄Se₃ from the Materials Project"], "adds_to_formation_energy_eV": 0.53}}, "structure": {"cell": {"a": 8.476, "b": 14.327, "c": 7.1}, "sites": [["La", "8d", 0.1987, 0.0639, 0.1813], ["Se", "4c", 0.4572, 0.25, 0.408], ["Se", "8d", 0.0478, 0.1245, 0.68], ["O", "4c", 0.1565, 0.25, 0.0682], ["O", "8d", 0.0572, 0.6557, 0.7618], ["O", "8d", 0.0745, 0.0403, 0.8508], ["O", "8d", 0.1149, 0.575, 0.413], ["O", "8d", 0.2004, 0.0974, 0.534]], "relaxed_in": "r²SCAN", "starting_structure": "a measured one from the Crystallography Open Database"}, "ground_state": {"method": "r²SCAN", "program": "our DFT code", "energy_above_hull_meV_per_atom": 0, "magnetic_order": "none"}, "notes_on_the_results": {"notes": ["Aligned by the mean electrostatic potential, HSE06's valence-band top lies 0.59 eV below r²SCAN's, and its conduction-band bottom 0.42 eV above r²SCAN's, whose gap is 4.04 eV with the supercell's settings. Unless it is said below, a deep level stays put while those edges move, so its depth changes by that edge's shift.", "The level (0/−2) takes more than one electron at once (negative U), and there the charge −1 lies 0.47 eV higher with its hole self-trapped (and its self-interaction taken out).", "At a charge of −2, it has 1 Se at 1.69 Å. At a charge of 0, it has 1 Se at 1.62 Å.", "From its element at 0 K, whatever else that would form, it costs 1.10 eV less.", "The following capture's numbers are only for information, and aren't settled, since one of its two states is never stable. At a charge of −1 the defect can capture an electron from the conduction-band bottom, which frees 2.79 eV. The atoms then move, by 5.6 amu^½ Å in mass-weighted distance, and give 1.58 eV to phonons, so the emission peaks at 1.22 eV. Of that relaxation, 0.36 eV is the correction for the cell's size, mostly for the ions' polarisation beyond it. The motion and its forces are only those within the cell. By the forces that set off that motion, the phonons' mean energy is 52 meV, and so the Huang–Rhys factor is 30. That makes the band 0.67 eV wide at half its height in the cold, and 0.77 eV at 300 K. The two states' parabolas cross 0.24 eV up, which is the classical barrier to capture without light. Any error in HSE06's gap passes into these energies. This capture is at the level (−1/−2), 2.26 eV above the valence-band top and 2.79 eV below the conduction-band bottom. That isn't among the levels above, since the state at a charge of −1 misses being stable by 0.47 eV where it comes nearest. In that state the hole traps itself. It is shared by two O, which close from 4.23 to 3.72 Å and hold 32% and 29% of its orbital. Another bond of 2.54 Å, between one O and one Se, shortens by 0.50 Å.", "Much of the conduction-band bottom lies on La, whose 4f levels r²SCAN misplaces, so the defect's levels are less sure than usual. No run was made at a positive charge, since the search stops where PBEsol shows no level of the defect's own for more holes, so such a state isn't ruled out.", "With the Fermi level at the valence-band top, the formation energy is 4.20 eV at a charge of −1. By these runs that charge is never stable.", "O₂ is taken as no richer than at 1000 K and 1 bar, and all else is at 0 K. With the Fermi level less than 1.82 eV below the conduction-band bottom its energy is below zero, so it would form until it had pushed the Fermi level back.", "The remaining notes are on the crystal's structure and ground state.", "Learned potentials relaxed some other structures of this formula and put them higher, and DFT didn't calculate them, so one may still be lower."], "on_the_method": {"known_error": "This sort of defect wasn't checked systematically, but donors' levels deeper than 0.1 eV were 0.4 eV from measured ones on average, and anion vacancies' 0.6 eV; formation energies were 0.5 eV off for Schottky and Frenkel pairs, nearly all in halides, and a like calculation of neutral oxygen vacancies was 0.8 eV off."}}, "run_times": {"this_property": ["Our DFT code, r²SCAN single point (56 atoms, 12 k-points): 23 s on 4 vCPUs (AMD EPYC).", "Our DFT code, HSE06 single point with band energies (56 atoms, 8 k-points, bands at 1 k-point): 6.2 min on 32 vCPUs (AMD EPYC).", "Our DFT code, r²SCAN single point with band energies (56 atoms, 24 k-points, bands at 4 k-points): 18 s on 16 vCPUs (AMD EPYC).", "Our DFT code, r²SCAN DFPT Γ-point phonons, permittivity and Born charges with their ground state (56 atoms, 12 k-points, further k-points of its own for the field's response): 3.9 min on 16 vCPUs (AMD EPYC).", "pydefect, finite-size charge corrections, 13 runs: 2 to 4 s each on 4 vCPUs, summing to 33 s.", "Its runs, timed or not, include those on the perfect crystal, and any on an element, but not those behind its hull of competing phases."]}}